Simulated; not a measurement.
{"formula": "La3Mn2N5", "space_group": "Immm", "property": "plasma frequency and Fermi velocity", "method": {"name": "r²SCAN", "program": "The DFT code and BoltzTraP2 26.3.1", "known_error": "In our tests on 28 metals, its plasma frequencies missed the measured ones by 13% in the median and were mostly too high, most of all in the magnets Fe and FeSn, at 1.7 and 2.6 times the measured."}, "notes": ["BoltzTraP2 interpolated the bands from 635 irreducible k-points. The sums over the Fermi surface are at 300 K, without spin–orbit coupling. The plasma frequency is Drude's, unscreened. All electrons are taken to have one mean free path λ, which isn't calculated. Correlations that make electrons heavier are left out.", "These are the figures of the magnetic order that is given, and can change much with that order.", "The remaining notes are on the crystal's structure and ground state.", "r²SCAN can give a metal moments that are too large, or that the real one lacks, and can choose the wrong order."], "caution": "Some of these results are doubtful; see the notes after them.", "values": {"plasma_frequency_eV": 0.77, "rms_fermi_velocity_1e5_m_per_s": 1.5, "resistivity_times_mean_free_path_1e-16_ohm_m2": 129, "lowest_plasma_frequency_eV": 0.63, "highest_plasma_frequency_eV": 0.9, "resistivity_times_mean_free_path_along_best_axis_1e-16_ohm_m2": 99.6, "resistivity_times_mean_free_path_along_worst_axis_1e-16_ohm_m2": 185}, "structure": {"cell": {"a": 3.563, "b": 3.935, "c": 20.834}, "sites": [["La", "2a", 0, 0, 0], ["La", "4i", 0, 0, 0.187], ["Mn", "4i", 0, 0, 0.4044], ["N", "2c", 0.5, 0.5, 0], ["N", "4i", 0, 0, 0.3088], ["N", "4j", 0.5, 0, 0.0966]], "relaxed_in": "r²SCAN", "starting_structure": "a calculated one, made by putting other elements into a structure from the Materials Project or the Crystallography Open Database and relaxing it with the learned potential PET-OMat"}, "ground_state": {"method": "r²SCAN", "program": "dft", "energy_above_hull_meV_per_atom": 36, "magnetic_order": "antiferromagnetic"}, "notes_on_the_results": {"notes": ["The plasma frequency is 0.90 eV along a, 0.77 along b and 0.63 along c, with a root mean square of 0.77. On their own k-mesh, these sums have 0.15 states per eV and atom at the Fermi level.", "The resistivity times λ is 99.6 × 10⁻¹⁶ Ω m² along a, 129 along b and 185 along c, with a harmonic mean of 129.", "In this method it has few carriers, whose number rests on a slight overlap of the bands, so these figures are only rough.", "The remaining notes are on the crystal's structure and ground state.", "The ground state's bands, in r²SCAN, touch or overlap only slightly, and that functional can close a real gap."]}, "run_times": {"this_property": ["r²SCAN single point with band energies, 6 runs (20 atoms, 315 k-points, spin-polarised): from 52 s (bands at 92 k-points) to 98 s (bands at 317 k-points) on 16 vCPUs (AMD EPYC), summing to 7.5 min.", "BoltzTraP2, band interpolation and Boltzmann transport, 3 runs (20 atoms, 14 bands): from 4 s (227 irreducible k-points) to 7 s (635 irreducible k-points) on 4 vCPUs (AMD EPYC), summing to 16 s.", "Together these used 2.0 vCPU-hours."]}}